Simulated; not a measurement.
{"film": "amorphous In–Ga oxide (In:Ga = 3:1)", "defect": "an oxygen vacancy", "method": "Plane-wave PAW DFT in VASP 6.6.1, with the potentials In_d, Ga_d_GW, Zn, O and H, at 450 eV, in a periodic amorphous cell of about 72 metal atoms, made self-consistent at the one k-point (¼, ¼, ¼). Each run begins with a rough one in PBEsol, which in a charged cell gives a BRMIX warning, as it starts from neutral atoms. Every run is a single point at a structure that r²SCAN relaxed in our DFT code, in a cell that a learned potential had quenched. A defect's structure is a minimum from a search about one site. It needn't be the lowest there, nor its charge the stable one. The cell has one defect for about 100 O, and a uniform background cancels any charge. Its O are matched to the perfect film's by the least movement, which also names any vacant site, and a distance from the defect is from the nearest of that site and its H. r²SCAN and LAK are meta-GGAs, and HSE06 is a screened hybrid. A quadrupole coupling, as NMR sees it, is C_Q = eQV_zz/h, where V_zz is the largest principal value in size of the electric field gradient at the nucleus, with the atoms at rest and no spin. η is that tensor's asymmetry, from 0 to 1, and near 1 the sign of C_Q means little. Q is 2.85783 for ²H, −25.58 for ¹⁷O, 772 for ¹¹⁵In, 107 for ⁷¹Ga and 122 for ⁶⁷Zn, in mb (Pyykkö, Mol. Phys. 116, 1328, 2018), the last good to 8%. The cores are frozen, so their polarisation is left out. The atoms described are any H, any hydroxyl's O, the nearest metal to any H on metal and, where electrons are trapped, the nearby metal or pair of metals whose spheres gain most s electrons in r²SCAN. Beside an H, those must also match the metals that hold the electrons in our DFT code. If that leaves no O or no metal, the most changed one is added, which is that within 4 Å whose 1s level the defect moves most, up or down. In, Ga and Zn count as bonded to O within 2.65, 2.35 and 2.5 Å, and to H within 2.45, 2.2 and 2.25, and H to O within 1.3.", "film's_making": "The film is modelled by 8 cubic, periodic and stoichiometric cells of 180 atoms, with no surface and no hydrogen of their own. A learned potential cooled each from a melt, at 10 K/ps from 1,900 to 700 K, at no pressure. r²SCAN relaxed the cells to zero pressure, though a cube keeps a shear stress of about 1 GPa, and aged them: it put a vacancy (neutral, and +2) or a proton at each O, or a hydride beside each metal atom, relaxed, undid that and relaxed again, and kept any form that was over 0.04 eV lower with no O–O or metal–metal bond. A wider search can still find lower ones. A sputtered or ALD film isn't made so, and its structure may differ.", "known_errors": "Against PySCF's r²SCAN with all electrons in 11 small molecules, the gradients at In, Ga and Zn were on average 10 to 12% too small with the usual potentials, and 2 to 4% with semicore ones, which free the next s and p shells. With either they were about 4% too small at O, and 3% too large at H. In four cells of amorphous InGaZnO₄, semicore potentials raised In's by 10%, Ga's by 9% and Zn's by 4%. No value here is corrected for that. In five defects' cells with the usual potentials, a cutoff of 600 eV or four k-points moved an element's in r²SCAN by under 1% on average. No larger cell was tried, and no second code has repeated a film.", "lab_check": "Against seven measured couplings of Zn, Ga and O in crystalline oxides and hydroxides, r²SCAN's median miss was 20%, which misses our bar of 15%, LAK's 20% and HSE06's 18%. r²SCAN's were 20 to 26% too small at three Ga, 43% at the one Zn, and up to 17% too large at three O. With semicore potentials, which we tried afterwards, its median miss was 18%. We found none at In or H, or in a film.", "series": "Quadrupole couplings: oxygen vacancies in amorphous In–Ga oxide (In:Ga = 3:1)", "cell": {"name": "cell 7, site 99", "atoms_with_no_defect": "In54 Ga18 O108", "side_Å": 13.26, "film's_density_g/cm³": 6.51}, "charge": "0", "metals_about_the_vacant_site_in_the_perfect_film": "In3", "atoms_within_4_Å_of_the_defect_or_described_below,_by_their_numbers_in_this_cell,_xyz_in_Å": "the vacant site: 0.00 0.00 0.00; In 36: -1.26 -0.99 -0.14; In 42: 1.62 -0.74 0.43; In 12: 0.31 1.61 -1.55; O 175: -1.61 0.61 -1.69; O 82: 2.15 0.94 -0.67; O 99: 1.56 -0.28 2.49; O 173: -0.70 -2.07 -2.02; O 100: 1.64 -2.89 -0.33; O 150: -1.38 -3.08 0.63; O 135: -1.43 2.87 1.32; O 80: -3.29 -0.93 0.66; O 166: 0.88 3.36 -0.44; O 154: -1.37 -1.29 3.07; Ga 63: 0.42 -1.55 3.24; O 145: 1.39 0.79 -3.42; In 34: -1.17 -0.72 -3.54; Ga 61: 0.34 -3.77 0.80; O 108: 3.63 -1.39 0.69", "about_this_form": ["In r²SCAN this form's highest filled level lies 0.3 to 0.7 eV under the conduction edge. "], "nuclei": [{"nucleus": "¹⁷O of atom 175", "is": "the most changed O within 4 Å", "neighbours_(and_how_many_O_each_metal_has)": "In at 2.17 Å (5 O), In at 2.19 Å (5 O), In at 2.26 Å (4 O), In at 2.32 Å (5 O)", "from_the_defect_Å": 2.41, "in_the_perfect_film": "In at 2.10 Å (5 O), In at 2.20 Å (5 O), In at 2.24 Å (5 O), In at 2.36 Å (6 O)", "moved_from_there_Å": 0.29, "in_the_perfect_film_in_r²SCAN": {"C_Q_MHz": -2.76, "η": 0.7}, "C_Q_MHz": {"r²SCAN": -3.6, "LAK": -3.44, "HSE06": -3.78}, "η": {"r²SCAN": 0.32, "LAK": 0.31, "HSE06": 0.33}}, {"nucleus": "¹¹⁵In of atom 36", "is": "a metal with a share of the trapped electrons", "neighbours": "O at 2.18, 2.22, 2.24 and 2.26 Å; nearest metal In at 2.94 Å", "from_the_defect_Å": 1.61, "in_the_perfect_film": "O at 2.06, 2.10, 2.15, 2.16 and 2.20 Å; nearest metal In at 3.19 Å", "moved_from_there_Å": 0.53, "s_electrons_gained_in_r²SCAN": 0.14, "in_the_perfect_film_in_r²SCAN": {"C_Q_MHz": -160, "η": 0.82}, "C_Q_MHz": {"r²SCAN": -156, "LAK": -169, "HSE06": -172}, "η": {"r²SCAN": 0.95, "LAK": 0.82, "HSE06": 0.89}}, {"nucleus": "¹¹⁵In of atom 42", "is": "a metal with a share of the trapped electrons", "neighbours": "O at 2.08, 2.11, 2.13 and 2.28 Å; nearest metal In at 2.94 Å", "from_the_defect_Å": 1.83, "in_the_perfect_film": "O at 2.05, 2.08, 2.11, 2.12 and 2.24 Å; nearest metal Ga at 3.15 Å", "moved_from_there_Å": 0.3, "s_electrons_gained_in_r²SCAN": 0.07, "in_the_perfect_film_in_r²SCAN": {"C_Q_MHz": -267, "η": 0.58}, "C_Q_MHz": {"r²SCAN": -116, "LAK": -131, "HSE06": -126}, "η": {"r²SCAN": 0.93, "LAK": 0.82, "HSE06": 0.9}}], "other_atoms_within_4_Å": {"columns": "the atom (and its neighbours), its distance from the defect in Å, C_Q in MHz in the perfect film in r²SCAN, the same here in r²SCAN, LAK and HSE06, and η here in r²SCAN", "rows": ["In 12 (5 O, was 6 O) 2.26 -244 200 196 210 0.58", "O 82 (In3, was In4) 2.44 2.86 4.62 4.21 4.88 0.39", "O 99 (In2Ga) 2.95 6.45 6.34 5.84 6.59 0.45", "O 173 (In4) 2.98 0.99 0.89 0.82 0.93 0.35", "O 100 (In2Ga2) 3.35 1.96 1.75 1.69 1.92 0.47", "O 150 (In2Ga) 3.43 4.54 -3.88 -3.68 -4.10 0.94", "O 135 (In2Ga) 3.47 4.57 4.17 3.87 4.28 0.04", "O 80 (In3Ga) 3.48 2.74 2.78 2.63 2.86 0.74", "O 166 (In3Ga) 3.50 2.47 3.02 2.83 3.17 0.63", "O 154 (In2Ga) 3.60 4.53 4.16 3.77 4.44 0.51", "Ga 63 (4 O) 3.61 -11.8 -9.4 -9.4 -9.7 0.67", "O 145 (In4) 3.78 2.33 2.43 2.30 2.50 0.82", "In 34 (5 O) 3.79 265 -300 -299 -318 0.56", "Ga 61 (4 O) 3.87 -17.2 18.4 18.4 19.2 0.91", "O 108 (In2Ga) 3.95 5.64 5.63 5.17 5.93 0.52"]}, "run_times": ["r²SCAN ground state, with core levels and field gradients, in VASP, 2 runs (179 to 180 atoms): 654 to 833 s each on 16 vCPUs (AMD EPYC, Intel Xeon).", "LAK ground state, with core levels and field gradients, in VASP (179 atoms): 659 s on 16 vCPUs (AMD EPYC).", "HSE06 ground state, with core levels and field gradients, in VASP (179 atoms): 2,998 s on 16 vCPUs (AMD EPYC)."]}